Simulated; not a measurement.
{"formula": "La6ScIn2", "space_group": "C2/m", "property": "plasma frequency and Fermi velocity", "method": {"name": "r²SCAN", "program": "The DFT code and BoltzTraP2 26.3.1", "known_error": "In our tests on 28 metals, its plasma frequencies missed the measured ones by 13% in the median and were mostly too high, most of all in the magnets Fe and FeSn, at 1.7 and 2.6 times the measured."}, "notes": ["BoltzTraP2 interpolated the bands from 3980 irreducible k-points. The sums over the Fermi surface are at 300 K, without spin–orbit coupling, averaged over magnetic domains. The plasma frequency is Drude's, unscreened. All electrons are taken to have one mean free path λ, which isn't calculated. Correlations that make electrons heavier are left out.", "These are the figures of the magnetic order that is given, and can change much with that order.", "The remaining notes are on the crystal's structure and ground state.", "r²SCAN can give a metal moments that are too large, or that the real one lacks, and can choose the wrong order."], "caution": "The crystal's structure or ground state is in some doubt; see the notes after the results.", "values": {"plasma_frequency_eV": 1.74, "rms_fermi_velocity_1e5_m_per_s": 2.18, "resistivity_times_mean_free_path_1e-16_ohm_m2": 38.6, "lowest_plasma_frequency_eV": 1.39, "highest_plasma_frequency_eV": 2.18, "resistivity_times_mean_free_path_along_best_axis_1e-16_ohm_m2": 27.3, "resistivity_times_mean_free_path_along_worst_axis_1e-16_ohm_m2": 52.9}, "structure": {"cell": {"a": 17.69, "b": 3.792, "c": 9.027, "beta": 101.47}, "sites": [["La", "4i", 0.0903, 0, 0.6058], ["La", "4i", 0.2112, 0, 0.3151], ["La", "4i", 0.3402, 0, 0.0413], ["Sc", "2a", 0, 0, 0], ["In", "4i", 0.4553, 0, 0.7331]], "relaxed_in": "r²SCAN", "starting_structure": "a calculated one from the Alexandria database"}, "ground_state": {"method": "r²SCAN", "program": "dft", "energy_above_hull_meV_per_atom": 63, "magnetic_order": "antiferromagnetic", "kind_of_order_is_decided_in_this_method": false}, "notes_on_the_results": {"notes": ["The plasma frequency is 2.18 eV along b, 1.54 at 4° from [10−1] and 1.39 at 20° from the normal to the ab plane, with a root mean square of 1.74. On their own k-mesh, these sums have 0.80 states per eV and atom at the Fermi level.", "The resistivity times λ is 27.3 × 10⁻¹⁶ Ω m² along b, 45.1 at 19° from a and 52.9 at 19° from the normal to the ab plane, with a harmonic mean of 38.6.", "The remaining notes are on the crystal's structure and ground state.", "The magnetic order is undecided, since the lowest states are too close to rank with confidence.", "In its magnetic order, a distortion shifts atoms by up to 0.02 Å, which is averaged out in the structure that is given."]}, "run_times": {"this_property": ["r²SCAN single point with band energies, 17 runs (18 atoms, 200 k-points, spin-polarised): from 3.2 min (bands at 76 k-points) to 11 min (bands at 568 k-points) on 16 vCPUs, summing to 2.2 h.", "BoltzTraP2, band interpolation and Boltzmann transport, 4 runs (18 atoms): from 3 s (26 bands, 76 irreducible k-points) to 12 s (28 bands, 1,497 irreducible k-points) on 4 vCPUs (AMD EPYC), summing to 23 s.", "BoltzTraP2, band interpolation and Boltzmann transport (18 atoms, 28 bands, 3,980 irreducible k-points): 49 s on 32 vCPUs (AMD EPYC).", "Together these used 36 vCPU-hours."]}}